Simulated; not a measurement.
{"formula": "Pt3Cu4Zn", "space_group": "Immm", "property": "orbital make-up of the electronic states", "method": {"name": "r²SCAN, with Löwdin's projections of the states", "program": "our DFT code", "known_error": "In our tests on 61 crystals, our DFT code and VASP agreed within 0.05 eV on a centre and 1 point on a share nine times in ten, but another choice of orbitals often changes a share by 10 to 60% of itself, and typically moves a centre by 0.1 eV, or by 0.3 for an early metal's d and 0.7 for a metal's p."}, "notes": ["Our DFT code projects the states on free atoms' orbitals, made orthogonal by Löwdin's method, and our own script averages over energy, so counts and shares are approximate.", "A shell's centre is the mean energy of the middle 80% of its filled states, over all its element's atoms, and its marks are the means around their 10% and 90% points. Its count includes its share of the bonds, so a formally empty shell has one too.", "In our tests against measurement (in arXiv:1505.05245 and arXiv:2007.11150), r²SCAN put the d states of Zn and Cd 1.6 to 3.2 eV too high.", "Energies are from the Fermi level, and states are counted down to −12 eV, or −17 for Zn 3d. A shell may have gaps between its marks, so its centre is a mean and needn't be a level. Weight in a distant band can pull a mark far out, and the centre too.", "Densities of states are of both spins, and are converged to about 5%, except beside narrow peaks and in dips. Those at the Fermi level are averaged over about 0.1 eV, so beside a steep edge they take in its tail.", "The rest of the states lies in shells that aren't named, such as most elements' outer s, or in no orbital, as between the atoms. Most metals' empty p shells aren't projected on, so their neighbours' counts and shares take in part of that weight.", "These states are calculated without spin–orbit coupling, which would split Pt 5d."], "values": {"filled_shells": {"Pt 5d": {"electrons_per_atom": 9.2, "centre_eV": -3.22, "lower_mark_eV": -5.6, "upper_mark_eV": -1.0}, "Cu 3d": {"electrons_per_atom": 9.8, "centre_eV": -2.67, "lower_mark_eV": -4.5, "upper_mark_eV": -1.3}, "Zn 3d": {"electrons_per_atom": 10.0, "centre_eV": -7.3, "lower_mark_eV": -7.6, "upper_mark_eV": -6.1}}, "states_at_the_fermi_level_per_eV_per_atom": 0.33, "mean_states_per_eV_per_atom_in_ranges_from_the_fermi_level": {"−1.5 to 0 eV": 1.05, "−0.3 to 0 eV": 0.36, "0 to 0.3 eV": 0.25, "0 to 1.5 eV": 0.3}, "shares_at_the_fermi_level_percent": {"Pt 5d": 47, "Cu 3d": 18, "the rest": 34}, "states_at_the_fermi_level_per_eV_per_atom_of_its_element": {"Pt 5d": 0.41, "Cu 3d": 0.12, "Zn 3d": 0.011}}, "structure": {"cell": {"a": 3.673, "b": 3.872, "c": 14.854}, "sites": [["Pt", "2a", 0, 0, 0], ["Pt", "4j", 0.5, 0, 0.3689], ["Cu", "4i", 0, 0, 0.249], ["Cu", "4j", 0.5, 0, 0.1322], ["Zn", "2c", 0.5, 0.5, 0]], "relaxed_in": "r²SCAN", "starting_structure": "a calculated one from the Alexandria database"}, "ground_state": {"method": "r²SCAN", "program": "our DFT code", "energy_above_hull_meV_per_atom": 25, "magnetic_order": "none"}, "notes_on_the_results": {"notes": ["Within 1.5 eV of the Fermi level the density of states, per eV and atom and averaged over about 0.1 eV, is highest (1.88) at −1.15 eV. Within 1.5 eV of the Fermi level it is lowest (0.24) at +0.20 eV."]}, "run_times": {"this_property": ["Our DFT code, r²SCAN single point with density of states (8 atoms, 10×10×10 k-mesh, 18×18×18 k-mesh for the density of states): 38 s on 16 vCPUs (AMD EPYC)."]}}